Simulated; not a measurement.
{"property": "how strain changes a point defect's energies", "host": "bcc W", "formula": "W", "defect": "vanadium on a site of W", "symbol": "V_W", "method": "Plane-wave PAW DFT, in a supercell of 128 sites with 6×6×6 k-points, Methfessel–Paxton smearing of 0.2 eV and the defect's own symmetry, at 0 K and without vibrations, dispersion or spin–orbit coupling. It started on that site and was rattled and relaxed, and no other site was searched. PBEsol relaxed the atoms to 0.005 eV/Å without strain, and to 0.01 at each strain of the series. r²SCAN and RPBE each moved the atoms again, without strain. Each method has its own lattice and elastic constants, and its cutoff's middle is 390 eV in PBEsol, 450 eV in r²SCAN and 390 eV in RPBE. Each relaxed cell was searched for lower electronic states of that symmetry. A strained one starts from the unstrained structure and magnetic order, so another form may come lower under strain. Dipoles come from the stress less the perfect supercell's, averaged over the defect's own symmetry.", "known_error": "On about 4×4×4 k-points the main method (PBEsol, or RPBE in Fe, Co and Ni) missed 63 measured volumes of solutes and vacancies in elemental metals by just over 25% of their mean size on average, with every clear sign right, which narrowly fails a mark that was set beforehand. It was worst in iron and for both vacancies that were checked, whose contractions came out about twice the measured ones. No compound was checked. The series' departures from straight lines depend on the k-mesh, and are unsure.", "definitions": "Strain and stress are positive in tension. The conventional cell's a lies along x and its b in the plane of x and y, and tensors are listed as xx, yy, zz, yz, xz and xy. The elastic dipole is minus the formation energy's slope in the strain, with the atoms' chemical potentials fixed. The relaxation volume is that energy's slope in the pressure, where 1 Å³ is 6.24 meV/GPa. It's the crystal's change of volume at a fixed number of sites. An atom's listed neighbours are only its nearest, and may leave out bonds that are over about a tenth longer. Under biaxial strain the crystal is a film on the named plane with a free face, and under uniaxial stress a bar along the named direction with free sides, both by linear elasticity.", "notes": [], "host_crystal": {"space_group": "Im-3m", "a_b_c_Å": {"PBEsol": [3.154, 3.154, 3.154], "r²SCAN": [3.169, 3.169, 3.169], "RPBE": [3.197, 3.197, 3.197]}, "volume_per_atom_Å3": {"PBEsol": 15.69, "r²SCAN": 15.91, "RPBE": 16.34}, "bulk_modulus_GPa": {"PBEsol": 322, "r²SCAN": 319, "RPBE": 293}, "elastic_constants_in_PBEsol_GPa": {"C11": 549, "C12": 209, "C44": 149}}, "structure_in_PBEsol": {"point_group_within_0.04_Å": "m-3m", "in_words": "One V has 8 W at 2.71 Å, and lies on a site of W, which in the perfect crystal has 8 neighbours at a mean 2.73 Å.", "nearest_atoms_Å": ["V 0.00 0.00 0.00", "W 1.57 1.57 -1.57", "W -1.57 -1.57 1.57", "W -1.57 -1.57 -1.57", "W -1.57 1.57 -1.57", "W 1.57 1.57 1.57", "W 1.57 -1.57 -1.57", "W 1.57 -1.57 1.57", "W -1.57 1.57 1.57"]}, "Bader_charges_and_volumes_in_PBEsol": "V +0.74 e and 10.5 Å³", "elastic_dipole_eV": {"PBEsol": [-5.3, -5.3, -5.3, 0.0, 0.0, 0.0], "r²SCAN": [-5.2, -5.2, -5.2, 0.0, 0.0, 0.0], "RPBE": [-4.6, -4.6, -4.6, 0.0, 0.0, 0.0]}, "relaxation_volume_Å3": {"PBEsol": -2.6, "r²SCAN": -2.6, "RPBE": -2.5}, "slopes_of_the_formation_energy": {"meV_per_%_of_biaxial_strain": {"(1 1 0)": {"PBEsol": 61, "r²SCAN": 62, "RPBE": 55}}, "meV_per_%_of_strain_under_uniaxial_stress": {"[1 0 0]": {"PBEsol": 24, "r²SCAN": 24, "RPBE": 21}}}, "agreement_of_the_methods": "Each of the defect's volumes and slopes has 3 methods. Of the 3 that aren't close to zero, they agree on every sign, and their range is a median 11% of the largest size.", "series_in_PBEsol": {"hydrostatic_pressure": {"volume_change_%": [-1.5, 0.0, 1.5], "pressure_GPa": [5.0, 0.0, -4.67], "defect": {"change_in_formation_energy_meV": [-82, 0, 76], "mean_distance_from_V_to_its_8_nearest_W_Å": [2.697, 2.712, 2.727]}}, "biaxial_strain_on_(1 1 0)": {"strain_%": [-2.0, -1.0, 0.0, 1.0, 2.0], "stress_GPa": [-12.59, -5.97, 0.0, 5.35, 10.14], "volume_change_per_unit_strain": 1.17, "defect": {"change_in_formation_energy_meV": [-148, -68, 0, 55, 99], "mean_distance_from_V_to_its_8_nearest_W_Å": [2.689, 2.701, 2.712, 2.724, 2.736]}}, "uniaxial_stress_along_[1 0 0]": {"strain_%": [-1.0, 0.0, 1.0], "stress_GPa": [-4.45, 0.0, 4.21], "volume_change_per_unit_strain": 0.45, "defect": {"change_in_formation_energy_meV": [-25, 0, 23], "mean_distance_from_V_to_its_8_nearest_W_Å": [2.708, 2.712, 2.717]}}}, "run_times": ["PBEsol relaxation, in the DFT code (128 atoms): 197 s on 32 vCPUs (AMD EPYC 9755).", "PBEsol relaxation and search for lower states of the perfect supercell, in the DFT code (128 atoms): 66 s on 32 vCPUs (AMD EPYC).", "PBEsol relaxation and search for lower states, in the DFT code (128 atoms): 323 s on 32 vCPUs (Intel Xeon).", "PBEsol relaxations and searches for lower states under strain of the perfect supercell, in the DFT code, 3 runs (128 atoms): 230 to 774 s each on 32 vCPUs (AMD EPYC).", "PBEsol relaxations and searches for lower states under strain, in the DFT code, 3 runs (128 atoms): 445 to 1,813 s each on 32 vCPUs (Intel Xeon).", "r²SCAN relaxation and search for lower states of the perfect supercell, in the DFT code (128 atoms): 96 s on 32 vCPUs (AMD EPYC).", "r²SCAN relaxation and search for lower states, in the DFT code (128 atoms): 633 s on 32 vCPUs (Intel Xeon).", "RPBE relaxation and search for lower states of the perfect supercell, in the DFT code (128 atoms): 68 s on 32 vCPUs (AMD EPYC).", "RPBE relaxation and search for lower states, in the DFT code (128 atoms): 407 s on 32 vCPUs (Intel Xeon)."]}